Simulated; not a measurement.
{"formula": "NiCoP4O12", "space_group": "C2/c", "property": "lattice thermal conductivity", "of": {"temperature_K": 300}, "method": {"name": "the phonons' Boltzmann equation with three-phonon, four-phonon and isotope scattering but none by spins, and wave-like tunnelling between branches, on forces from r²SCAN+U", "program": "The DFT code, and phono3py 4.13, with our own scripts for the force constants, the four-phonon rates and the isotopes' scattering", "known_error": "In our test of r²SCAN near 300 K on 44 crystals that are bonded in three dimensions, it lay typically 13% above single crystals' measured values and 50% above polycrystals', and one in ten was off by a factor of 2. None of those was a metal or a magnet, or held hydrogen. Our first tests had four-phonon rates from the quartic constants alone. With this record's method, on r²SCAN's or r²SCAN+rVV10's forces from the DFT code, 68 crystals' conductivities near 300 K lay a median of 12% above their measured values, and missed them by a factor of 1.3 on average. Most of those have no molecular ion."}, "notes": ["The crystal is taken as perfectly ordered, and any mixing of its elements on one kind of site, as in a solid solution, would usually lower the conductivity, and greatly if their masses differ widely.", "The conductivity is a mean over directions, for the perfect lattice as it is at 0 K, whether or not that survives to this temperature.", "The force constants were fitted to the forces in 36 randomly displaced supercells, with Born charges found by perturbation theory with PBEsol+U, on the crystal as relaxed in that, with a U of 3.32 eV on Co and 6.2 eV on Ni.", "The forces are those of the antiferromagnetic state that was calculated, at 0 K. Heat that the spins carry is left out, and so is their scattering of phonons. That scattering would lower the lattice's part, above all where the spins are disordered. In our test at 300 K, MnF₂, MnO and MnTe, and NiO and Fe₂O₃ with a U, came out at 0.7 to 1.4 times their measured conductivities, but Cr₂O₃ at 3.4 times.", "The strongest bonds set the cubic forces' share, which says little of a loosely held atom.", "The carriers' medians are weighted by the heat that each mode carries, and that of the free path needn't be the product of the other two. These medians follow whichever modes still carry the heat, so more scattering can raise them.", "Branches are counted from the lowest at each wavevector.", "The phonons' mesh has 150 wavevectors, and a listed mode's share of the heat is that of all its equivalent wavevectors together. The modes nearest Γ also stand for the longer waves that the mesh misses, so their shares, and those of the lowest frequencies, depend on the mesh. The four-phonon rates are sampled at random, so the lifetime and share of a mode that is scattered mostly that way can be far off.", "Tunnelling between branches is in the conductivity, and is left out of the shares of the heat and of the medians.", "An element's sites are numbered in the order in which the structure lists them.", "The heat capacity and the diffusivity too are the vibrations' alone.", "Wavevectors q are in the reciprocal axes of the conventional cell.", "The remaining notes are on the crystal's structure and ground state.", "In our tests on oxides, the gap in r²SCAN with a U missed measured ones by 0.5 eV on average, and was about as often too wide as too narrow.", "r²SCAN+U can choose the wrong magnetic order, or give one to a crystal that really has none."], "caution": "Some of these results are doubtful; see the notes after them.", "structure": {"cell": {"a": 11.72, "b": 8.29, "c": 9.875, "beta": 118.26}, "sites": [["Ni", "4c", 0.25, 0.25, 0], ["Co", "4e", 0, 0.5549, 0.25], ["P", "8f", 0.0092, 0.2365, 0.4761], ["P", "8f", 0.1962, 0.0074, 0.697], ["O", "8f", 0.0346, 0.3802, 0.4079], ["O", "8f", 0.0503, 0.2547, 0.9181], ["O", "8f", 0.0766, 0.1105, 0.1561], ["O", "8f", 0.1424, 0.1409, 0.5646], ["O", "8f", 0.2025, 0.4162, 0.8249], ["O", "8f", 0.2343, 0.0773, 0.8491]], "relaxed_in": "r²SCAN+U (U = 2.4 eV on Ni and 2.3 eV on Co)", "starting_structure": "a calculated one from the Alexandria database"}, "values": {"conductivity_W_per_m_K": 1.9, "conductivity_by_axis_W_per_m_K": {"a": 1.8, "b": 2.1, "c": 1.9}, "isotopically_pure_conductivity_W_per_m_K": 2.0, "conductivity_in_100_nm_grains_W_per_m_K": 1.7, "conductivity_by_axis_within_one_100_nm_grain_W_per_m_K": {"a": 1.6, "b": 1.8, "c": 1.6}, "frequency_below_which_heat_is_carried_in_100_nm_grains_cm-1": {"50%": 70, "90%": 237}, "percent_of_heat_by_the_lowest_three_branches_in_100_nm_grains": 54, "lattice_thermal_diffusivity_mm2_per_s": 0.87, "isochoric_heat_capacity_MJ_per_m3_K": 2.24, "heat_carriers": {"median_free_path_nm": 9.1, "median_speed_km_per_s": 2.9, "median_lifetime_ps": 3.4, "percent_of_heat_capacity_that_carries_half_the_heat": 0.81}, "frequency_below_which_heat_is_carried_cm-1": {"50%": 60, "90%": 216}, "percent_of_heat_by_frequency_cm-1": {"0 to 50": 35, "50 to 100": 32, "100 to 150": 13, "150 to 200": 8, "200 to 250": 5, "250 to 300": 2, "300 to 350": 1, "over 350": 5}, "percent_of_heat_by_branch": {"1": 20, "2": 27, "3": 14, "4": 2, "5": 2, "6": 2, "7 to 108": 33}, "modes_that_carry_the_most_heat": [{"branch": 2, "at": "q = (0, 1/5, 1/5)", "equivalent_wavevectors": 4, "frequency_cm-1": 38, "speed_km_per_s": 3.3, "lifetime_ps": 16, "percent_of_heat": 4.4}, {"branch": 3, "at": "q = (0, 1/5, 0)", "equivalent_wavevectors": 2, "frequency_cm-1": 52, "speed_km_per_s": 6.0, "lifetime_ps": 8.4, "percent_of_heat": 4.4}, {"branch": 2, "at": "q = (1/3, 0, −1/5)", "equivalent_wavevectors": 2, "frequency_cm-1": 36, "speed_km_per_s": 3.5, "lifetime_ps": 20, "percent_of_heat": 4.3}, {"branch": 1, "at": "q = (0, 0, 1/5)", "equivalent_wavevectors": 2, "frequency_cm-1": 26, "speed_km_per_s": 3.4, "lifetime_ps": 22, "percent_of_heat": 3.3}, {"branch": 1, "at": "q = (0, 1/5, 0)", "equivalent_wavevectors": 2, "frequency_cm-1": 28, "speed_km_per_s": 3.4, "lifetime_ps": 18, "percent_of_heat": 3.1}, {"branch": 2, "at": "q = (1/3, 1/5, 0)", "equivalent_wavevectors": 4, "frequency_cm-1": 48, "speed_km_per_s": 3.6, "lifetime_ps": 8.7, "percent_of_heat": 3.0}, {"branch": 1, "at": "q = (1/3, 1/5, −1/5)", "equivalent_wavevectors": 4, "frequency_cm-1": 40, "speed_km_per_s": 3.0, "lifetime_ps": 11, "percent_of_heat": 2.8}, {"branch": 3, "at": "q = (1/3, 0, −1/5)", "equivalent_wavevectors": 2, "frequency_cm-1": 51, "speed_km_per_s": 4.8, "lifetime_ps": 5.4, "percent_of_heat": 2.2}], "heat_capacity_weighted_anharmonic_linewidth_percent_of_frequency": 2.1, "cubic_forces_at_classical_thermal_displacements_percent_of_harmonic": 13, "four_phonon_percent_of_heat_carrying_phonons_scattering": 26, "tunnelling_percent_of_conductivity": 21}, "ground_state": {"method": "r²SCAN+U", "program": "dft", "energy_above_hull_meV_per_atom": 0, "magnetic_order": "antiferromagnetic"}, "notes_on_the_results": {"notes": ["Those differ slightly, which adds to the error of any difference between the runs, and can by itself fail a check.", "The isotopes' scattering is by Tamura's formula, with each atom's density of modes from our own sum over 9,259 wavevectors, in place of phono3py's widths.", "The four-phonon rates are our own sum of the golden rule. Beside the quartic constants, their amplitude has the cubic ones in second order, which cancel much of the quartic term where stiff bonds swing.", "Resonances, which the three-phonon rates already count, are subtracted from the four-phonon ones, and a rate that then falls below zero is set to zero.", "The conductivity along a may not be converged, since the mesh of phonons has no more wavevectors along a than the coarser one that checks it.", "The conductivity would be 36% higher without four-phonon scattering, and unchanged in the relaxation-time approximation.", "Our own correction for the longest sound waves, which phono3py's mesh samples poorly, gives 14% of the conductivity.", "The grains' walls are taken to scatter every phonon. The conductivity in grains includes 0.41 W/(m K) of tunnelling, which was calculated again with the walls' scattering added to the modes' widths. The values by axis within one grain include tunnelling.", "Tunnelling isn't calculated again for the mean values without four-phonon scattering and with one isotope of each element, but is held at 0.41 W/(m K).", "By the fitted force constants, the lowest optical mode at Γ is 73 cm⁻¹, with 90% of its kinetic energy on O (32% on O4 and 30% on O3) and 10% on P; and the lowest mode of the waves that double the cell, at the zone-boundary point q = (1, 0, 0), is 56 cm⁻¹, with 78% of its kinetic energy on O (31% on O3 and 23% on O4). A mode can be low because its atoms are heavy, so these shares needn't show which atom is held most loosely.", "A separate calculation of its harmonic spectrum, by frozen waves, found no imaginary mode at its own wavevectors."]}, "run_times": {"this_property": ["Drawing of randomly displaced supercells: 9 s on 4 vCPUs (AMD EPYC).", "r²SCAN+U single point, 30 runs (spin-polarised): from 3.0 min (216 atoms, 1 k-point) to 48 min (360 atoms, 2 k-points) on 16 vCPUs, summing to 6.3 h.", "r²SCAN+U single point, 2 runs (360 atoms, 2 k-points, spin-polarised): 8.2 to 20 min each on 32 vCPUs.", "r²SCAN+U single point, with its SCF unconverged, 6 runs (spin-polarised): from 24 min (288 atoms, 1 k-point) to 3.1 h (288 atoms, 2 k-points) on 16 vCPUs (AMD EPYC), summing to 6.7 h.", "r²SCAN+U single point, with its SCF unconverged (360 atoms, 2 k-points, spin-polarised): 64 min on 32 vCPUs (AMD EPYC).", "r²SCAN+U single point, 7 runs (spin-polarised): from 27 min (288 atoms, 1 k-point) to 4.1 h (360 atoms, 2 k-points) on 32 vCPUs, summing to 9.7 h.", "r²SCAN+U single point (216 atoms, 1 k-point, spin-polarised): 27 min on 16 vCPUs (AMD EPYC).", "PBEsol+U single point, 3 runs (72 atoms, spin-polarised): from 21 s (18 k-points) to 40 s (60 k-points) on 16 vCPUs (AMD EPYC), summing to 86 s.", "PBEsol+U search for the lowest filling of the orbitals (72 atoms, 6 k-points, spin-polarised, light settings): 4.6 min on 16 vCPUs (AMD EPYC).", "PBEsol+U relaxation (72 atoms, 18 k-points, spin-polarised, 8 steps): 49 s on 16 vCPUs (AMD EPYC).", "PBEsol+U single point with band energies, 2 runs (72 atoms, 60 k-points, spin-polarised): 62 s (bands at 16 k-points) and 1.8 min (bands at 61 k-points) on 16 vCPUs.", "PBEsol+U DFPT permittivity and Born charges with their ground state (72 atoms, 18 k-points, spin-polarised): 46 min on 16 vCPUs (AMD EPYC).", "phono3py and our own script, phonon Boltzmann transport with three-phonon scattering and randomly sampled four-phonon processes, after a fit of force constants to given forces (36 atoms, 150 three-phonon q-points): 18 min on 16 vCPUs (Intel Xeon).", "Together these used 594 vCPU-hours."]}}